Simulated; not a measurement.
{"formula": "Mo2SeS3", "space_group": "P3m1", "property": "second-order optical susceptibility", "method": {"name": "r²SCAN perturbation theory to third order, for the electrons at low frequency with the ions held, on the structure from r²SCAN+rVV10", "program": "The DFT code, with our own scripts for the figures over directions", "known_error": "In our tests on CdTe, ZnGeP₂, GaAs and ZnO, whose gaps in r²SCAN are under 1.5 eV, the largest entries were 1.2, 1.2, 1.35 and 3.2 times those measured with infrared light (ZnO's by Zu et al., arXiv:2304.14532), and a smaller entry was far rougher."}, "notes": ["The response has local fields but no excitons, and keeps r²SCAN's own gap, which is about 1.1 eV on its k-mesh, though a mesh can miss the band edges.", "d is half of χ⁽²⁾, in Voigt's notation with x along a and z along c. Symmetry, and Kleinman's at low frequency, gives the entries that aren't listed, and all change sign in the inverted crystal.", "A powder's d is Kurtz and Perry's root mean square over orientations, which ignores phase matching. The largest d is a size, without its sign."], "caution": "The crystal's structure or ground state is in some doubt; see the notes after the results.", "values": {"powder_d_pm_per_V": 12.0, "largest_d_with_pump_and_harmonic_polarised_alike_pm_per_V": 23.4, "light_polarised_for_that_d": "along c", "d_pm_per_V": {"d33": 23.4, "d22": -6.16, "d31": 3.16}, "refractive_indices_for_light_polarised": {"across c": 3.891, "along c": 2.462}, "miller_ratio_pm_per_V": 0.009}, "structure": {"cell": {"a": 3.205, "c": 12.595}, "sites": [["Mo", "1a", 0, 0, 0], ["Mo", "1b", "1/3", "2/3", 0.4899], ["Se", "1a", 0, 0, 0.6252], ["S", "1a", 0, 0, 0.3682], ["S", "1b", "1/3", "2/3", 0.1228], ["S", "1b", "1/3", "2/3", 0.8773]], "relaxed_in": "r²SCAN+rVV10", "starting_structure": "a calculated one from the Materials Project"}, "ground_state": {"method": "r²SCAN+rVV10", "program": "dft", "energy_above_hull_meV_per_atom": 7, "magnetic_order": "none"}, "notes_on_the_results": {"notes": ["Miller's ratio is the powder's d over the cube of the mean linear susceptibility. The run bounds its own numerical error at 0.02 pm/V in an entry of d.", "The remaining notes are on the crystal's structure and ground state.", "An estimate puts this formula's other structure higher. It rests on a stored DFT result in the DFT code's r²SCAN, shifted by a fit to the scale of the DFT code's r²SCAN+rVV10. Only the shift depends on a structure that a learned potential relaxed.", "At its size, the gap in r²SCAN+rVV10 is typically 20 to 40% too narrow, by our tests, and can be under half the real one."]}, "run_times": {"this_property": ["r²SCAN DFPT Raman tensors and χ⁽²⁾ with their ground state (6 atoms, 98 k-points, 432-point k-mesh for the density and further k-points of its own for the field's response): 51 s on 16 vCPUs (AMD EPYC)."]}}